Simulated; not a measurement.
{"formula": "NdZnSbO", "space_group": "P4/nmm", "property": "lattice thermal conductivity", "of": {"temperature_K": 300}, "method": {"name": "the phonons' Boltzmann equation with three-phonon, four-phonon and isotope scattering, and wave-like tunnelling between branches, on forces from r²SCAN", "program": "Our DFT code, phono3py 4.13 and FourPhonon 1.3, with our own scripts for the force constants", "known_error": "In our test of r²SCAN near 300 K on 44 crystals that are bonded in three dimensions, it lay typically 13% above single crystals' measured values and 50% above polycrystals', and one in ten was off by a factor of 2."}, "notes": ["The crystal is taken as perfectly ordered, and any mixing of its elements on one kind of site, as in a solid solution, would usually lower the conductivity, and greatly if their masses differ widely.", "The conductivity is a mean over directions, for the perfect lattice as it is at 0 K, whether or not that survives to this temperature.", "The force constants were fitted to the forces in 90 randomly displaced supercells, with Born charges found by perturbation theory in our DFT code with r²SCAN.", "The strongest bonds set the cubic forces' share, which says little of a loosely held atom.", "The carriers' medians are weighted by the heat that each mode carries, and that of the free path needn't be the product of the other two. These medians follow whichever modes still carry the heat, so more scattering can raise them.", "The carriers' speed along a direction is only its part that way, and the figures that name no direction are of the mean.", "Branches are counted from the lowest at each wavevector.", "The phonons' mesh has 1,183 wavevectors, and a listed mode's share of the heat is that of all its equivalent wavevectors together. The modes nearest Γ also stand for the longer waves that the mesh misses, so their shares, and those of the lowest frequencies, depend on the mesh.", "Tunnelling between branches is in the conductivity, and is left out of the shares of the heat and of the medians.", "The 4f levels of Nd, which scatter phonons and hold heat in a real crystal, are left out.", "Wavevectors q are in the reciprocal axes of the conventional cell.", "Our tests of these vibrations against measurement had no crystal with a partly filled 4f shell in the core.", "The values leave out spin–orbit coupling.", "The remaining notes are on the crystal's structure and ground state.", "Nd is calculated as trivalent, with its 4f electrons held in the core, so their moment and levels are left out. Its PAW file is pslibrary's, regenerated with an added f projector that was set by agreement with VASP.", "The ground state's band edges weren't searched for again with spin–orbit coupling, so its gap with that may be too wide. The ground state's two gaps alone don't show whether spin–orbit coupling has inverted the bands.", "With spin–orbit coupling a gap in r²SCAN is usually too narrow, unless the bands are inverted, so it needn't be nearer the real one than the gap without.", "The ground state's values with spin–orbit coupling are our DFT code's without it, plus the changes that VASP finds in r²SCAN, since our DFT code can't add it with our PAW files that hold 4f electrons in the core."], "caution": "Some of these results are doubtful; see the notes after them.", "values": {"conductivity_W_per_m_K": 3.4, "conductivity_by_axis_W_per_m_K": {"a": 4.2, "b": 4.2, "c": 2.0}, "isotopically_pure_conductivity_W_per_m_K": 3.5, "conductivity_in_100_nm_grains_W_per_m_K": 2.6, "conductivity_by_axis_within_one_100_nm_grain_W_per_m_K": {"a": 3.3, "b": 3.3, "c": 1.2}, "frequency_below_which_heat_is_carried_in_100_nm_grains_cm-1": {"50%": 68, "90%": 365}, "percent_of_heat_by_the_lowest_three_branches_in_100_nm_grains": 41, "lattice_thermal_diffusivity_mm2_per_s": 1.9, "isochoric_heat_capacity_MJ_per_m3_K": 1.82, "heat_carriers": {"median_free_path_nm": 12, "median_speed_km_per_s": 2.0, "median_lifetime_ps": 6.9, "percent_of_heat_capacity_that_carries_half_the_heat": 3.0}, "heat_carriers_along_the_best_direction": {"median_speed_km_per_s": 1.7, "median_lifetime_ps": 5.4, "percent_of_heat_capacity_that_carries_half_the_heat": 2.7}, "heat_carriers_along_the_worst_direction": {"median_speed_km_per_s": 1.7, "median_lifetime_ps": 32, "percent_of_heat_capacity_that_carries_half_the_heat": 0.18}, "frequency_below_which_heat_is_carried_cm-1": {"50%": 52, "90%": 349}, "percent_of_heat_by_frequency_cm-1": {"0 to 50": 48, "50 to 100": 30, "100 to 150": 4, "150 to 200": 3, "200 to 250": 0, "250 to 300": 0, "300 to 350": 6, "350 to 400": 6, "over 400": 4}, "percent_of_heat_by_branch": {"1": 12, "2": 19, "3": 23, "4": 7, "5": 8, "6": 3, "7 to 24": 27}, "modes_that_carry_the_most_heat": [{"branch": 3, "at": "q = (1/13, 0, 0)", "equivalent_wavevectors": 4, "frequency_cm-1": 29, "speed_km_per_s": 4.5, "lifetime_ps": 66, "percent_of_heat": 6.9}, {"branch": 3, "at": "q = (0, 0, 1/7)", "equivalent_wavevectors": 2, "frequency_cm-1": 17, "speed_km_per_s": 3.4, "lifetime_ps": 160, "percent_of_heat": 3.4}, {"branch": 2, "at": "q = (1/13, 0, 1/7)", "equivalent_wavevectors": 8, "frequency_cm-1": 16, "speed_km_per_s": 2.2, "lifetime_ps": 85, "percent_of_heat": 3.2}, {"branch": 3, "at": "q = (1/13, 0, 1/7)", "equivalent_wavevectors": 8, "frequency_cm-1": 32, "speed_km_per_s": 4.1, "lifetime_ps": 20, "percent_of_heat": 2.7}, {"branch": 2, "at": "q = (1/13, 1/13, 0)", "equivalent_wavevectors": 4, "frequency_cm-1": 25, "speed_km_per_s": 2.7, "lifetime_ps": 73, "percent_of_heat": 2.2}, {"branch": 2, "at": "q = (1/13, 1/13, 1/7)", "equivalent_wavevectors": 8, "frequency_cm-1": 26, "speed_km_per_s": 2.5, "lifetime_ps": 40, "percent_of_heat": 1.9}, {"branch": 2, "at": "q = (1/13, 0, 0)", "equivalent_wavevectors": 4, "frequency_cm-1": 12, "speed_km_per_s": 1.9, "lifetime_ps": 86, "percent_of_heat": 1.5}, {"branch": 2, "at": "q = (1/13, 0, 2/7)", "equivalent_wavevectors": 8, "frequency_cm-1": 25, "speed_km_per_s": 2.0, "lifetime_ps": 51, "percent_of_heat": 1.3}], "heat_capacity_weighted_anharmonic_linewidth_percent_of_frequency": 2.5, "cubic_forces_at_classical_thermal_displacements_percent_of_harmonic": 20, "four_phonon_percent_of_heat_carrying_phonons_scattering": 12, "tunnelling_percent_of_conductivity": 4}, "structure": {"origin_choice": 2, "cell": {"a": 4.171, "c": 9.57}, "sites": [["Nd", "2c", 0.25, 0.25, 0.3829], ["Zn", "2a", 0.75, 0.25, 0], ["Sb", "2c", 0.25, 0.25, 0.8191], ["O", "2b", 0.75, 0.25, 0.5]], "relaxed_in": "r²SCAN", "starting_structure": "a calculated one from the Materials Project"}, "ground_state": {"method": "r²SCAN", "program": "our DFT code", "energy_above_hull_meV_per_atom": 0, "magnetic_order_without_4f_moments": "none"}, "notes_on_the_results": {"notes": ["The conductivity would be 14% higher without four-phonon scattering, and 2% lower in the relaxation-time approximation.", "Our own correction for the longest sound waves, which phono3py's mesh samples poorly, gives 10% of the conductivity.", "The grains' walls are taken to scatter every phonon. The conductivity in grains includes 0.13 W/(m K) of tunnelling, which was calculated again with the walls' scattering added to the modes' widths. The values by axis within one grain include tunnelling.", "Tunnelling isn't calculated again for the mean values without four-phonon scattering and with one isotope of each element, but is held at 0.13 W/(m K).", "By the fitted force constants, the lowest optical mode at Γ is 54 cm⁻¹, moving the atoms mostly perpendicular to c, with 49% of its kinetic energy on Nd, 27% on Zn and 20% on Sb; and the lowest mode of the waves that double the cell, at Z, is 28 cm⁻¹, moving the atoms mostly perpendicular to c, with 71% of its kinetic energy on Nd and 19% on Sb. Under 40 cm⁻¹ the fit can be off by tens of cm⁻¹, and can hide a weak instability. A mode can be low because its atoms are heavy, so these shares needn't show which atom is held most loosely.", "A separate calculation of its harmonic spectrum, by frozen waves, found no imaginary mode at its own wavevectors.", "The remaining notes are on the crystal's structure and ground state.", "Without spin–orbit coupling, a narrow gap in r²SCAN of a compound of Sb, Te, Hg or Tl can be too wide as well as too narrow."]}, "run_times": {"this_property": ["Drawing of randomly displaced supercells: 1 s on 4 vCPUs (Intel Xeon).", "Our DFT code, r²SCAN single point, 63 runs: from 12 s (24 atoms, 45 k-points) to 1.7 min (40 atoms, 36 k-points) on 16 vCPUs, summing to 36 min.", "Our DFT code, r²SCAN single point, 5 runs: from 3 s (40 atoms, 30 k-points) to 4 s (40 atoms, 36 k-points) on one H100 GPU, summing to 18 s.", "Our DFT code, r²SCAN single point, 26 runs: from 29 s (24 atoms, 36 k-points) to 3.0 min (40 atoms, 3×3×3 k-mesh) on 4 vCPUs, summing to 34 min.", "Our DFT code, r²SCAN DFPT permittivity and Born charges with their ground state (8 atoms, 256 k-points, 1,024-point k-mesh for the field's response in a reduced basis, 2,048-point k-mesh for the sum of the electric susceptibility): 1.7 min on 16 vCPUs (AMD EPYC).", "phono3py and FourPhonon, phonon Boltzmann transport with three-phonon scattering and randomly sampled four-phonon processes, after a fit of force constants to given forces (8 atoms, 1,183 three-phonon q-points): 2.6 min on 16 vCPUs (AMD EPYC).", "Together these used 13 vCPU-hours and 18 s of an H100."]}}